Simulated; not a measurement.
{"material": "Mg(0001) on W₂C(111) (ζ-Fe₂N structure)", "family": "metal films on conducting carbides and nitrides", "design": {"metal": "Mg(0001)", "substrate": "W2C(111)"}, "interface": "Mg(0001) on W₂C(111) (ζ-Fe₂N structure)", "metal_structure": "hcp", "model": "A clean film on a clean face, at 0 K. It is strained to a common cell with at least six of its atoms to a layer, and never to a smaller one or a multiple of that, even where the two lattices match, so it usually meets the face at many different sites. The work of adhesion is the work to part them, or twice the metal's surface energy if that is less. The contact angle follows from it by the Young–Dupré equation.", "method": "r²SCAN+rVV10 with PAW at 450 eV, in the DFT code. The learned potential PET-MAD searched for the face's reconstruction and the film's placing, and DFT relaxed the lowest that it found, with the ceramic's lower half held and the film's outer layers rigid. There is no dipole correction. Each material's crystal and surface energy, and an insulator's band edges, were calculated once beforehand, and aren't among this design's timed runs.", "check_against_measurements": {"summary": "The work of adhesion was compared with published wetting, mostly read at second hand (Samsonov 1980, Xiao 1996, Nicholas 1998, Frage 2002, and others). Nearly all is of liquid drops, whose works were divided by 0.78, the median ratio of the liquids' measured tensions to the calculated surface energies. Only six pairs on these crystals were scored, too few for a verdict. Changes between Ag, Cu, Co and Ni on TiN were 0.89 J/m² off, against 1.68 for predicting none. The one change of substrate was 2.7 J/m² off, against a single doubtful angle for Co on ZrN, so the least change is supported only for a change of metal. On TiN and TiC, Ag, Cu, Co and Sn came out 0.5 to 1.2 J/m² too high. Pairs that reacted in the laboratory or were disputed were left out, though some are allowed here, such as Co on TiC. The angle was not scored, and the height is unchecked. Those six are all on the rock salt structure. Two that were found later, Cu on Mo₂C and Ag on Ti₂SnC, were missed by 0.1 and 0.2 J/m². The second was calculated to wet fully, so its value is just twice silver's surface energy. The other structures are unchecked, as are films of Sb, Bi and compounds.", "properties": {"work of adhesion": {"bar": "missed, with an error in a change of 1.30 J/m² where at most 0.45 was allowed, on 4 independent changes where 8 were needed", "least_change_taken_as_resolved": "1.5 J/m²"}}}, "work_of_adhesion_J_per_m2": 1.33, "work_to_part_J_per_m2": 2.38, "work_to_part_before_sides_relax_J_per_m2": 2.9, "work_to_part_by_PET_MAD_J_per_m2": 2.15, "given_back_as_sides_relax_J_per_m2": {"film": 0.35, "ceramic": 0.16}, "contact_angle_degrees": 0, "metal_surface_energy_J_per_m2": 0.66, "ceramic_surface_energy_mean_of_both_faces_J_per_m2": 3.06, "first_layer_above_highest_ceramic_atom_angstrom": 1.75, "first_layer_to_nearest_ceramic_atom": {"Mg–W": {"least_angstrom": 2.76, "mean_angstrom": 2.88, "film_atoms": 17, "film_atoms_near_the_least": 16, "near_means_within_angstrom": 0.35}, "Mg–C": {"least_angstrom": 2.22, "mean_angstrom": 3.1, "film_atoms": 17, "film_atoms_near_the_least": 5, "near_means_within_angstrom": 0.35}}, "in_the_top_angstrom_of_a_cell_of_the_bare_face": "3 W and 3 C", "area_angstrom2": 147.2, "film_principal_strains": [0.0595, -0.0691], "angle_as_laid_between_film_shortest_in_plane_bond_and_face_shortest_repeat_degrees": 14.2, "k_mesh": [3, 2, 1], "crystals": ["W₂C is indexed in Pbcn, with a = 4.710 Å, b = 6.064 Å, c = 5.195 Å, as DFT relaxed it. It started from the Materials Project's entry mp-2034, which PET-MAD relaxed first."], "structure_relaxed_by_PET_MAD": {"cell_angstrom": [[3.849, 6.997, 0.0], [-17.189, 6.997, 0.0], [0.0, 0.0, 28.896]], "elements": ["W", "W", "W", "W", "W", "W", "C", "C", "C", "C", "C", "C", "W", "W", "W", "W", "W", "W", "C", "C", "C", "C", "C", "C", "W", "W", "W", "W", "W", "W", "W", "W", "W", "W", "W", "W", "W", "W", "W", "W", "W", "W", "C", "C", "C", "C", "C", "C", "W", "W", "W", "W", "W", "W", "C", "C", "C", "C", "C", "C", "W", "W", "W", "W", "W", "W", "W", "W", "W", "W", "W", "W", "W", "W", "W", "W", "W", "W", "C", "C", "C", "C", "C", "C", "W", "W", "W", "W", "W", "W", "C", "C", "C", "C", "C", "C", "W", "W", "W", "W", "W", "W", "W", "W", "W", "W", "W", "W", "Mg", "Mg", "Mg", "Mg", "Mg", "Mg", "Mg", "Mg", "Mg", "Mg", "Mg", "Mg", "Mg", "Mg", "Mg", "Mg", "Mg", "Mg", "Mg", "Mg", "Mg", "Mg", "Mg", "Mg", "Mg", "Mg", "Mg", "Mg", "Mg", "Mg", "Mg", "Mg", "Mg", "Mg", "Mg", "Mg", "Mg", "Mg", "Mg", "Mg", "Mg", "Mg", "Mg", "Mg", "Mg", "Mg", "Mg", "Mg", "Mg", "Mg", "Mg", "Mg", "Mg", "Mg", "Mg", "Mg", "Mg", "Mg", "Mg", "Mg", "Mg", "Mg", "Mg", "Mg", "Mg", "Mg", "Mg", "Mg"], "positions_angstrom": [[-13.69, 6.706, 5.623], [0.336, 6.706, 5.623], [-6.677, 6.706, 5.623], [-11.383, 4.711, 5.773], [-14.547, 11.707, 5.773], [-4.371, 4.711, 5.773], [-7.973, 8.263, 5.622], [-14.986, 8.263, 5.622], [-0.96, 8.263, 5.622], [-9.613, 11.567, 5.5], [0.563, 4.571, 5.5], [-6.449, 4.571, 5.5], [-11.606, 11.454, 6.158], [-1.43, 4.457, 6.158], [-8.442, 4.457, 6.158], [-9.357, 9.598, 6.373], [0.819, 2.601, 6.373], [-6.193, 2.601, 6.373], [-9.911, 6.001, 6.308], [-13.075, 12.998, 6.308], [-2.898, 6.001, 6.308], [-4.443, 9.376, 6.342], [-11.456, 9.376, 6.342], [-1.279, 2.38, 6.342], [-6.515, 9.366, 6.717], [-13.527, 9.366, 6.717], [-3.351, 2.369, 6.717], [-4.382, 7.369, 6.924], [-11.394, 7.369, 6.924], [2.631, 7.369, 6.924], [-8.5, 7.06, 7.44], [-15.512, 7.06, 7.44], [-1.487, 7.06, 7.44], [-9.37, 12.136, 7.73], [0.806, 5.139, 7.73], [-6.206, 5.139, 7.73], [-10.394, 4.931, 8.267], [-13.558, 11.927, 8.267], [-3.382, 4.931, 8.267], [-11.329, 10.019, 8.517], [-1.152, 3.022, 8.517], [-4.316, 10.019, 8.517], [-6.398, 9.852, 8.732], [-13.41, 9.852, 8.732], [-3.234, 2.855, 8.732], [-11.83, 6.405, 8.719], [2.195, 6.405, 8.719], [-4.818, 6.405, 8.719], [-8.479, 9.723, 8.983], [-15.492, 9.723, 8.983], [-5.315, 2.727, 8.983], [-6.231, 7.821, 9.302], [-13.243, 7.821, 9.302], [0.782, 7.821, 9.302], [-9.899, 11.198, 9.532], [0.277, 4.201, 9.532], [-6.735, 4.201, 9.532], [-8.317, 7.7, 9.532], [-15.33, 7.7, 9.532], [-1.305, 7.7, 9.532], [-10.406, 7.562, 9.782], [-0.225, 0.564, 9.741], [-3.39, 7.552, 9.753], [-11.37, 12.634, 10.021], [-1.2, 5.635, 10.02], [-8.217, 5.634, 10.024], [-12.259, 5.315, 10.524], [1.744, 5.326, 10.496], [-5.23, 5.293, 10.499], [-6.251, 10.514, 10.736], [-13.213, 10.518, 10.723], [-3.065, 3.492, 10.744], [-10.412, 10.196, 11.253], [-0.261, 3.169, 11.244], [-7.256, 3.135, 11.221], [-8.142, 8.259, 11.633], [-15.141, 8.281, 11.563], [-1.113, 8.249, 11.602], [-10.244, 8.092, 11.819], [-0.059, 1.088, 11.77], [-3.224, 8.054, 11.774], [-10.244, 10.943, 13.424], [-0.0, 3.839, 13.478], [-7.025, 3.809, 13.324], [-5.354, 7.938, 11.996], [-12.355, 7.94, 11.992], [-2.173, 0.929, 11.947], [-10.083, 6.009, 12.326], [-13.261, 13.001, 12.226], [-3.032, 5.982, 12.25], [-6.722, 9.401, 12.611], [-13.705, 9.426, 12.545], [-3.544, 2.35, 12.634], [-12.16, 5.957, 12.637], [1.876, 5.959, 12.655], [-5.118, 5.918, 12.574], [-10.412, 12.81, 12.56], [-0.188, 5.717, 12.55], [-7.191, 5.711, 12.505], [-8.177, 10.881, 12.99], [1.995, 3.867, 12.87], [-4.976, 3.842, 12.966], [-5.251, 10.652, 13.322], [-12.331, 10.723, 13.374], [-2.079, 3.608, 13.37], [-10.23, 8.923, 13.697], [0.113, 1.78, 13.659], [-3.131, 8.787, 13.682], [-14.889, 11.319, 15.648], [-15.99, 14.837, 14.791], [-19.29, 15.636, 16.215], [-22.447, 16.108, 15.784], [-25.727, 16.544, 15.889], [-29.161, 17.321, 16.088], [-14.032, 17.27, 15.887], [-17.075, 17.73, 15.75], [-20.267, 18.33, 15.47], [-23.796, 18.773, 15.487], [-26.9, 19.24, 15.36], [-12.592, 13.338, 15.094], [-18.898, 13.173, 14.914], [-18.112, 20.441, 14.7], [-21.772, 20.884, 14.743], [-24.736, 21.498, 15.778], [-27.561, 22.406, 14.514], [-13.578, 11.391, 18.38], [-14.391, 14.262, 17.692], [-17.486, 15.01, 18.267], [-21.088, 15.772, 18.483], [-24.172, 16.611, 18.366], [-27.419, 17.43, 18.388], [-12.002, 16.25, 18.025], [-15.372, 17.118, 18.438], [-18.673, 17.878, 18.309], [-21.876, 18.665, 18.136], [-25.16, 19.505, 18.138], [-28.371, 20.297, 18.035], [-16.775, 12.153, 18.079], [-20.045, 12.995, 17.964], [-23.425, 13.738, 17.632], [-22.737, 21.522, 18.182], [-26.11, 22.42, 18.306], [-15.326, 11.18, 20.833], [-16.216, 14.061, 20.833], [-19.476, 14.884, 20.833], [-22.736, 15.707, 20.833], [-25.996, 16.53, 20.833], [-29.256, 17.353, 20.833], [-13.847, 16.119, 20.833], [-17.107, 16.942, 20.833], [-20.366, 17.765, 20.833], [-23.626, 18.588, 20.833], [-26.886, 19.411, 20.833], [-12.957, 13.238, 20.833], [-18.586, 12.003, 20.833], [-17.997, 19.823, 20.833], [-21.257, 20.646, 20.833], [-24.516, 21.469, 20.833], [-27.776, 22.292, 20.833], [-13.45, 11.591, 23.396], [-14.34, 14.472, 23.396], [-17.6, 15.295, 23.396], [-20.86, 16.119, 23.396], [-24.119, 16.942, 23.396], [-27.379, 17.765, 23.396], [-11.97, 16.53, 23.396], [-15.23, 17.353, 23.396], [-18.49, 18.176, 23.396], [-21.75, 19.0, 23.396], [-25.01, 19.823, 23.396], [-28.269, 20.646, 23.396], [-16.71, 12.414, 23.396], [-19.969, 13.238, 23.396], [-23.229, 14.061, 23.396], [-22.64, 21.88, 23.396], [-25.9, 22.704, 23.396]]}, "structure_relaxed_by_DFT": {"cell_angstrom": [[3.849, 6.997, 0.0], [-17.189, 6.997, 0.0], [0.0, 0.0, 28.896]], "elements": ["W", "W", "W", "W", "W", "W", "C", "C", "C", "C", "C", "C", "W", "W", "W", "W", "W", "W", "C", "C", "C", "C", "C", "C", "W", "W", "W", "W", "W", "W", "W", "W", "W", "W", "W", "W", "W", "W", "W", "W", "W", "W", "C", "C", "C", "C", "C", "C", "W", "W", "W", "W", "W", "W", "C", "C", "C", "C", "C", "C", "W", "W", "W", "W", "W", "W", "W", "W", "W", "W", "W", "W", "W", "W", "W", "W", "W", "W", "C", "C", "C", "C", "C", "C", "W", "W", "W", "W", "W", "W", "C", "C", "C", "C", "C", "C", "W", "W", "W", "W", "W", "W", "W", "W", "W", "W", "W", "W", "Mg", "Mg", "Mg", "Mg", "Mg", "Mg", "Mg", "Mg", "Mg", "Mg", "Mg", "Mg", "Mg", "Mg", "Mg", "Mg", "Mg", "Mg", "Mg", "Mg", "Mg", "Mg", "Mg", "Mg", "Mg", "Mg", "Mg", "Mg", "Mg", "Mg", "Mg", "Mg", "Mg", "Mg", "Mg", "Mg", "Mg", "Mg", "Mg", "Mg", "Mg", "Mg", "Mg", "Mg", "Mg", "Mg", "Mg", "Mg", "Mg", "Mg", "Mg", "Mg", "Mg", "Mg", "Mg", "Mg", "Mg", "Mg", "Mg", "Mg", "Mg", "Mg", "Mg", "Mg", "Mg", "Mg", "Mg", "Mg"], "positions_angstrom": [[-13.69, 6.706, 5.623], [0.336, 6.706, 5.623], [-6.677, 6.706, 5.623], [-11.383, 4.711, 5.773], [-14.547, 11.707, 5.773], [-4.371, 4.711, 5.773], [-7.973, 8.263, 5.622], [-14.986, 8.263, 5.622], [-0.96, 8.263, 5.622], [-9.613, 11.567, 5.5], [0.563, 4.571, 5.5], [-6.449, 4.571, 5.5], [-11.606, 11.454, 6.158], [-1.43, 4.457, 6.158], [-8.442, 4.457, 6.158], [-9.357, 9.598, 6.373], [0.819, 2.601, 6.373], [-6.193, 2.601, 6.373], [-9.911, 6.001, 6.308], [-13.075, 12.998, 6.308], [-2.898, 6.001, 6.308], [-4.443, 9.376, 6.342], [-11.456, 9.376, 6.342], [-1.279, 2.38, 6.342], [-6.515, 9.366, 6.717], [-13.527, 9.366, 6.717], [-3.351, 2.369, 6.717], [-4.382, 7.369, 6.924], [-11.394, 7.369, 6.924], [2.631, 7.369, 6.924], [-8.5, 7.06, 7.44], [-15.512, 7.06, 7.44], [-1.487, 7.06, 7.44], [-9.37, 12.136, 7.73], [0.806, 5.139, 7.73], [-6.206, 5.139, 7.73], [-10.394, 4.931, 8.267], [-13.558, 11.927, 8.267], [-3.382, 4.931, 8.267], [-11.329, 10.019, 8.517], [-1.152, 3.022, 8.517], [-4.316, 10.019, 8.517], [-6.398, 9.852, 8.732], [-13.41, 9.852, 8.732], [-3.234, 2.855, 8.732], [-11.83, 6.405, 8.719], [2.195, 6.405, 8.719], [-4.818, 6.405, 8.719], [-8.479, 9.723, 8.983], [-15.492, 9.723, 8.983], [-5.315, 2.727, 8.983], [-6.231, 7.821, 9.302], [-13.243, 7.821, 9.302], [0.782, 7.821, 9.302], [-9.899, 11.198, 9.532], [0.277, 4.201, 9.532], [-6.735, 4.201, 9.532], [-8.317, 7.7, 9.532], [-15.33, 7.7, 9.532], [-1.305, 7.7, 9.532], [-10.409, 7.573, 9.759], [-0.226, 0.575, 9.723], [-3.395, 7.567, 9.739], [-11.361, 12.642, 10.047], [-1.19, 5.635, 10.046], [-8.199, 5.639, 10.048], [-12.246, 5.312, 10.501], [1.762, 5.321, 10.481], [-5.222, 5.29, 10.484], [-6.23, 10.544, 10.74], [-13.212, 10.547, 10.726], [-3.053, 3.518, 10.737], [-10.4, 10.208, 11.26], [-0.246, 3.183, 11.25], [-7.233, 3.149, 11.231], [-8.163, 8.259, 11.611], [-15.164, 8.301, 11.549], [-1.14, 8.268, 11.583], [-10.255, 8.111, 11.795], [-0.073, 1.113, 11.748], [-3.24, 8.073, 11.758], [-10.272, 10.965, 13.424], [-0.048, 3.846, 13.468], [-7.071, 3.807, 13.323], [-5.368, 7.976, 11.966], [-12.368, 7.978, 11.956], [-2.187, 0.97, 11.912], [-10.098, 6.028, 12.309], [-13.276, 13.028, 12.224], [-3.053, 5.999, 12.242], [-6.749, 9.414, 12.623], [-13.726, 9.451, 12.552], [-3.572, 2.371, 12.638], [-12.18, 5.993, 12.585], [1.846, 5.996, 12.586], [-5.154, 5.955, 12.525], [-10.427, 12.837, 12.581], [-0.21, 5.746, 12.577], [-7.228, 5.731, 12.527], [-8.193, 10.908, 12.997], [1.971, 3.893, 12.9], [-5.006, 3.859, 12.949], [-5.302, 10.696, 13.299], [-12.35, 10.78, 13.337], [-2.121, 3.659, 13.338], [-10.211, 8.958, 13.662], [0.141, 1.807, 13.628], [-3.12, 8.792, 13.656], [-14.913, 11.399, 15.662], [-15.888, 14.683, 14.772], [-19.347, 15.657, 16.237], [-22.464, 16.133, 15.781], [-25.772, 16.619, 15.899], [-29.128, 17.379, 16.06], [-14.042, 17.316, 15.849], [-17.106, 17.7, 15.722], [-20.277, 18.354, 15.466], [-23.797, 18.802, 15.508], [-26.877, 19.319, 15.36], [-12.603, 13.348, 15.092], [-18.935, 13.21, 14.917], [-18.136, 20.436, 14.682], [-21.736, 20.953, 14.761], [-24.683, 21.53, 15.781], [-27.535, 22.431, 14.537], [-13.578, 11.396, 18.378], [-14.395, 14.277, 17.746], [-17.506, 15.028, 18.265], [-21.092, 15.825, 18.489], [-24.18, 16.671, 18.361], [-27.42, 17.47, 18.394], [-12.016, 16.268, 18.005], [-15.379, 17.131, 18.427], [-18.662, 17.902, 18.318], [-21.889, 18.716, 18.141], [-25.153, 19.557, 18.182], [-28.363, 20.329, 18.075], [-16.785, 12.152, 18.142], [-20.051, 13.016, 18.015], [-23.407, 13.785, 17.77], [-22.732, 21.577, 18.207], [-26.09, 22.461, 18.299], [-15.332, 11.155, 20.801], [-16.222, 14.036, 20.801], [-19.482, 14.859, 20.801], [-22.742, 15.682, 20.801], [-26.001, 16.505, 20.801], [-29.261, 17.328, 20.801], [-13.852, 16.094, 20.801], [-17.112, 16.917, 20.801], [-20.372, 17.74, 20.801], [-23.632, 18.563, 20.801], [-26.892, 19.386, 20.801], [-12.962, 13.213, 20.801], [-18.592, 11.978, 20.801], [-18.003, 19.798, 20.801], [-21.262, 20.621, 20.801], [-24.522, 21.444, 20.801], [-27.782, 22.267, 20.801], [-13.455, 11.566, 23.363], [-14.346, 14.447, 23.363], [-17.605, 15.27, 23.363], [-20.865, 16.094, 23.363], [-24.125, 16.917, 23.363], [-27.385, 17.74, 23.363], [-11.976, 16.505, 23.363], [-15.236, 17.328, 23.363], [-18.496, 18.151, 23.363], [-21.755, 18.975, 23.363], [-25.015, 19.798, 23.363], [-28.275, 20.621, 23.363], [-16.715, 12.389, 23.363], [-19.975, 13.213, 23.363], [-23.235, 14.036, 23.363], [-22.646, 21.856, 23.363], [-25.906, 22.679, 23.363]]}, "work_of_adhesion_is_capped": "The calculated work to part is larger than the metal's own work of cohesion, so the work of adhesion is the latter. The work to part is the interface's, and a margin of under about 0.1 J/m² doesn't settle which would break first.", "run_times": ["search of a film's placings with PET-MAD (176 atoms): 327 s on 16 vCPUs (AMD EPYC).", "r²SCAN+rVV10 relaxation of a slab, 5 runs (68 to 176 atoms): 48 to 794 s each on 16 vCPUs (AMD EPYC, Intel Xeon)."]}